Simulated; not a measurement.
{"formula": "SrMg2CrH8", "space_group": "P-3m1", "property": "orbital make-up of the electronic states", "method": {"name": "r²SCAN, with Löwdin's projections of the states", "program": "our DFT code", "known_error": "In our tests on 61 crystals, our DFT code and VASP agreed within 0.05 eV on a centre and 1 point on a share nine times in ten, but another choice of orbitals often changes a share by 10 to 60% of itself, and typically moves a centre by 0.1 eV, or by 0.3 for an early metal's d and 0.7 for a metal's p."}, "notes": ["Our DFT code projects the states on free atoms' orbitals, made orthogonal by Löwdin's method, and our own script averages over energy, so counts and shares are approximate.", "A shell's centre is the mean energy of the middle 80% of its filled states, over all its element's atoms, and its marks are the means around their 10% and 90% points. Its count includes its share of the bonds, so a formally empty shell has one too.", "Energies are from the Fermi level, and states are counted down to −12 eV, or −17 for Cr 3d. A shell may have gaps between its marks, so its centre is a mean and needn't be a level. Weight in a distant band can pull a mark far out, and the centre too.", "Densities of states are of both spins, and are converged to about 5%, except beside narrow peaks and in dips. Those at the Fermi level are averaged over about 0.1 eV, so beside a steep edge they take in its tail.", "The rest of the states lies in shells that aren't named, such as most elements' outer s, or in no orbital, as between the atoms. Most metals' empty p shells aren't projected on, so their neighbours' counts and shares take in part of that weight.", "The empty d shell of Sr is projected on for the shares, and not for the counts.", "The d shell of Sr is wide enough to take in part of the neighbours' states, so its weight at the Fermi level can be too high.", "The remaining notes are on the crystal's structure and ground state.", "r²SCAN can give a metal moments that are too large, or that the real one lacks, and can choose the wrong order.", "r²SCAN puts the magnetic metals Cr, Fe and Co too low in energy beside many of their compounds, so this crystal's energy above the hull may be too high."], "caution": "The crystal's structure or ground state is in some doubt; see the notes after the results.", "structure": {"cell": {"a": 4.626, "c": 6.593}, "sites": [["Sr", "1a", 0, 0, 0], ["Mg", "2d", "1/3", "2/3", 0.3716], ["Cr", "1b", 0, 0, 0.5], ["H", "2d", "1/3", "2/3", 0.0836], ["H", "6i", 0.169, 0.831, 0.6488]], "relaxed_in": "r²SCAN", "starting_structure": "a calculated one, made by putting other elements into a structure from the Materials Project or the Crystallography Open Database and relaxing it with the learned potential PET-OMat"}, "values": {"filled_shells": {"Cr 3d": {"electrons_per_atom": 5.5, "centre_eV": -2.67, "lower_mark_eV": -5.1, "upper_mark_eV": -0.7}, "H 1s": {"electrons_per_atom": 1.5, "centre_eV": -4.46, "lower_mark_eV": -7.2, "upper_mark_eV": -2.9}}, "states_at_the_fermi_level_per_eV_per_atom": 0.14, "mean_states_per_eV_per_atom_in_ranges_from_the_fermi_level": {"−1.5 to 0 eV": 0.055, "−0.3 to 0 eV": 0.21, "0 to 0.3 eV": 0.13, "0 to 1.5 eV": 0.12}, "shares_at_the_fermi_level_percent": {"Cr 3d": 76, "H 1s": 6, "Sr 4d": 4, "the rest": 13}, "states_at_the_fermi_level_per_eV_per_atom_of_its_element": {"Sr 4d": 0.075, "Cr 3d": 1.27, "H 1s": 0.013}}, "ground_state": {"method": "r²SCAN", "program": "our DFT code", "energy_above_hull_meV_per_atom": 37, "magnetic_order": "ferromagnetic", "kind_of_order_is_decided_in_this_method": false}, "notes_on_the_results": {"notes": ["Within 1.5 eV of the Fermi level the density of states, per eV and atom and averaged over about 0.1 eV, is highest (0.24) at −0.20 eV. It stays above half of that from −0.33 to +0.62 eV. Unaveraged, it is under 0.002, as in a gap or a very light band, from about −1.77 to −0.67 eV.", "The remaining notes are on the crystal's structure and ground state.", "The magnetic order is undecided, since the lowest states are too close to rank with confidence.", "The ground state's Fermi level lies about 0.7 eV above a gap of about 1.1 eV, with 1 electron between them for every 12 atoms."]}, "run_times": {"this_property": ["Our DFT code, r²SCAN single point with density of states, 2 runs (12 atoms, 486 k-points, 2,560-point k-mesh for the density of states, spin-polarised): 22 to 36 s each on 16 vCPUs (Intel Xeon).", "Of these, the runs added for the analysis of the shells (methods run: r²SCAN) used 5.9 vCPU-minutes.", "Of these, the runs added for the analysis of the Fermi level (methods run: r²SCAN) used 9.6 vCPU-minutes.", "A calculation may also rest on runs that weren't added for it."]}}